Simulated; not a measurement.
{"formula": "Pd8InSi2", "space_group": "C2/m", "property": "Bader charges", "method": {"name": "r²SCAN, with Bader's analysis of the density", "program": "our DFT code", "known_error": "In our tests on over 100 crystals, our DFT code's and VASP's mean charges of an element differed by 0.01 e in the median, and by about 0.3 e at most, in perchlorates, where our DFT code's match a calculation with all the electrons."}, "notes": ["Sites are numbered by element in the order of the structure's list, and are given only where an element's atoms differ by 0.05 e or more.", "A Bader charge is not an oxidation state: in a salt it's usually smaller, and in an alloy it also counts how the atoms share the space.", "Our own script averages the atoms' charges, and gives any maximum of the density on a bond between two like atoms of a non-metal or metalloid to those atoms.", "Electrons between the atoms, as in an electride, count as an atom's unless the density has a maximum there."], "values": {"mean_charges_e": {"Pd": -0.36, "In": 0.76, "Si": 1.06}, "charges_of_unlike_sites_e": {"Pd1": -0.4, "Pd2": -0.37, "Pd3": -0.33}, "mean_basin_volumes_Å3": {"Pd": 16.9, "In": 15.5, "Si": 9.4}}, "structure": {"cell": {"a": 7.326, "b": 10.812, "c": 4.451, "beta": 105.73}, "sites": [["Pd", "4g", 0, 0.2456, 0], ["Pd", "4i", 0.3861, 0, 0.1892], ["Pd", "8j", 0.1975, 0.1292, 0.5889], ["In", "2a", 0, 0, 0], ["Si", "4h", 0, 0.3203, 0.5]], "relaxed_in": "r²SCAN", "starting_structure": "a calculated one from the Alexandria database"}, "ground_state": {"method": "r²SCAN", "program": "our DFT code", "energy_above_hull_meV_per_atom": 53, "magnetic_order": "none"}, "run_times": {"this_property": ["Our DFT code, r²SCAN single point with Bader charges (11 atoms, 588 k-points): 44 s on 16 vCPUs (Intel Xeon)."]}}